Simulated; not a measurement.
{"formula": "SrTl2", "space_group": "P6_3/mmc", "property": "plasma frequency and Fermi velocity", "method": {"name": "r²SCAN", "program": "The DFT code and BoltzTraP2 26.3.1", "known_error": "In our tests on 28 metals, its plasma frequencies missed the measured ones by 13% in the median and were mostly too high, most of all in the magnets Fe and FeSn, at 1.7 and 2.6 times the measured."}, "notes": ["BoltzTraP2 interpolated the bands from 11063 irreducible k-points. The sums over the Fermi surface are at 300 K, without spin–orbit coupling. The plasma frequency is Drude's, unscreened. All electrons are taken to have one mean free path λ, which isn't calculated. Correlations that make electrons heavier are left out."], "caution": "The crystal's structure or ground state is in some doubt; see the notes after the results.", "values": {"plasma_frequency_eV": 2.58, "rms_fermi_velocity_1e5_m_per_s": 6.14, "resistivity_times_mean_free_path_1e-16_ohm_m2": 47.8, "lowest_plasma_frequency_eV": 2.45, "highest_plasma_frequency_eV": 2.65, "resistivity_times_mean_free_path_along_best_axis_1e-16_ohm_m2": 47.3, "resistivity_times_mean_free_path_along_worst_axis_1e-16_ohm_m2": 48.7}, "structure": {"cell": {"a": 5.121, "c": 8.319}, "sites": [["Sr", "2b", 0, 0, 0.25], ["Tl", "4f", "1/3", "2/3", 0.0493]], "relaxed_in": "r²SCAN", "starting_structure": "a measured one from the Crystallography Open Database"}, "ground_state": {"method": "r²SCAN", "program": "dft", "energy_above_hull_meV_per_atom": 0, "magnetic_order": "none"}, "notes_on_the_results": {"notes": ["The plasma frequency is 2.65 eV in the ab plane and 2.45 along c, with a root mean square of 2.58. On their own k-mesh, these sums have 0.21 states per eV and atom at the Fermi level.", "The resistivity times λ is 47.3 × 10⁻¹⁶ Ω m² in the ab plane and 48.7 along c, with a harmonic mean of 47.8.", "The remaining notes are on the crystal's structure and ground state.", "Learned potentials relaxed some other structures of this formula and put them higher, and DFT didn't calculate them, so one may still be lower."]}, "run_times": {"this_property": ["r²SCAN single point with band energies, 2 runs (6 atoms, 320 k-points): 12 s (bands at 48 k-points) and 13 s (bands at 105 k-points) on 4 vCPUs (AMD EPYC).", "r²SCAN single point with band energies, 14 runs (6 atoms, 320 k-points): from 8 s (bands at 222 k-points) to 36 s (bands at 3,688 k-points) on 16 vCPUs (AMD EPYC), summing to 4.3 min.", "BoltzTraP2, band interpolation and Boltzmann transport, 5 runs (6 atoms): from 3 s (4 bands, 222 irreducible k-points) to 20 s (6 bands, 1,524 irreducible k-points) on 4 vCPUs (AMD EPYC), summing to 40 s.", "BoltzTraP2, band interpolation and Boltzmann transport, 2 runs (6 atoms, 6 bands): 95 s (4,131 irreducible k-points) and 16 min (11,063 irreducible k-points) on 32 vCPUs (AMD EPYC).", "Together these used 10 vCPU-hours."]}}